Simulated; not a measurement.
{"formula": "SrPt2Bi2", "space_group": "P4/nmm", "property": "relaxed structure and formation energy", "method": {"name": "r²SCAN+rVV10", "program": "dft"}, "notes": ["A learned potential took the relaxation's first steps, and DFT finished it. No distortion of lower symmetry was looked for, except any that an order of spins or orbitals brings, so the crystal may be unstable against one.", "The values with spin–orbit coupling rest on a further run, with no atom moved. All the others leave it out. In our tests on four compounds of Pb, formation energies lay 0.12 eV per atom below measured enthalpies on average without the coupling, and 0.03 below with it.", "The hull is built from a list of measured and predicted phases of these elements, in the same method. Most of those were relaxed by a learned potential and then loosely by DFT, which in a few left the potential's cell as it was.", "In our tests the cohesive energies of 22 transition metals missed by 0.4 eV per atom on average, and a compound carries its elements' errors in proportion.", "Without spin–orbit coupling, which lowers free atoms of Tl, Pb, Bi and Po, the cohesive energy is too high.", "The states at the Fermi level are averaged over about 0.1 eV.", "A label such as Pt1 counts that element's sites, in the structure's order.", "The formation energy is relative to fcc Sr (ferromagnetic in r²SCAN+rVV10, unlike the real metal; the moments lower that metal by about 8 meV per Sr atom), fcc Pt and rhombohedral Bi."], "values": {"formation_energy_eV_per_atom": -0.592, "energy_above_hull_meV_per_atom": 50, "cohesive_energy_eV_per_atom": 4.45, "band_gap_eV": 0.0, "states_at_fermi_level_per_eV_per_atom": 0.5, "unenhanced_sommerfeld_coefficient_mJ_per_K2_per_mol_of_atoms": 1.18, "density_g_per_cm3": 11.76, "volume_Å3_per_atom": 25.3, "magnetic_order": "none", "formation_energy_with_spin_orbit_eV_per_atom": -0.497, "band_gap_with_spin_orbit_eV": 0.0, "states_at_fermi_level_with_spin_orbit_per_eV_per_atom": 0.51, "dimensions_of_bonding": 3, "is_polar": false, "nearest_neighbours_Å": {"Pt–Bi": 2.68, "Sr–Pt": 3.49}, "neighbours": {"Sr": "8 Pt (4 at 3.49 and 4 at 3.75 Å) and 9 Bi (4 at 3.64, 4 at 3.74 and 1 at 3.81 Å)", "Pt1": "4 Bi at 2.76 Å, 4 Pt at 3.44 Å and 4 Sr at 3.49 Å", "Pt2": "5 Bi (1 at 2.68 and 4 at 2.78 Å) and 4 Sr at 3.75 Å", "Bi1": "4 Pt at 2.78 Å, 4 Bi at 3.44 Å and 4 Sr at 3.74 Å", "Bi2": "5 Pt (1 at 2.68 and 4 at 2.76 Å) and 5 Sr (4 at 3.64 and 1 at 3.81 Å)"}, "lowest_mixture_of_other_formulas": [{"formula": "PtBi2", "space_group": "Pbca", "share_of_atoms": 0.4, "formation_energy_eV_per_atom": -0.274, "structure_is_from": "the Materials Project"}, {"formula": "SrPtBi", "space_group": "Pnma", "share_of_atoms": 0.4, "formation_energy_eV_per_atom": -0.868, "structure_is_from": "Alexandria"}, {"formula": "SrPt2", "space_group": "Fd-3m", "share_of_atoms": 0.2, "formation_energy_eV_per_atom": -0.928, "structure_is_from": "the Materials Project"}], "energy_above_that_mixture_meV_per_atom": 50}, "measured": ["Measured: band gap 0 eV (CaBe2Ge2 type, a metal, no gap)."], "structure": {"origin_choice": 2, "cell": {"a": 4.868, "c": 10.676}, "sites": [["Sr", "2c", 0.25, 0.25, 0.2339], ["Pt", "2a", 0.75, 0.25, 0], ["Pt", "2c", 0.25, 0.25, 0.6259], ["Bi", "2b", 0.75, 0.25, 0.5], ["Bi", "2c", 0.25, 0.25, 0.8772]], "relaxed_in": "r²SCAN+rVV10", "before_relaxation": {"source": "a guess, made by putting other elements into another crystal's structure, and relaxing or resizing it with learned potentials", "space_group": "P4/nmm", "origin_choice": 2, "cell": {"a": 4.865, "c": 10.905}, "sites": [["Sr", "2c", 0.25, 0.25, 0.2314], ["Pt", "2a", 0.75, 0.25, 0], ["Pt", "2c", 0.25, 0.25, 0.6248], ["Bi", "2b", 0.75, 0.25, 0.5], ["Bi", "2c", 0.25, 0.25, 0.8744]]}}, "notes_on_the_results": {"notes": ["Another structure of this formula, one built by analogy with a form of SrPd₂Bi₂, in space group P2_1/m, lies 25 meV per atom below the crystal. That structure has a formation energy of −0.617 eV per atom and 25.2 Å³ per atom, and is listed with 10 atoms in its primitive cell. On its own mesh of k-points, that structure's gap is zero in r²SCAN+rVV10.", "The relaxed crystal is itself among the listed phases, one built by analogy with a form of SrPd₂Bi₂.", "No lower state came from starting with parallel or opposed spins."], "on_the_method": {"known_error": "On compounds with a large volume per atom in our tests, it missed measured formation enthalpies by 0.06 eV per atom and volumes by 1.7% on average. Its competing phases and elements may have used any of our builds. Put on one zero, their energies agreed within 0.13 meV per atom in nine of ten, but about one magnetic run in fifty ended in another state."}}, "run_times": {"relaxation_and_ground_state": ["The learned potential PET-MAD, first guess at the structure, which DFT may not use (10 atoms): 10 s on 4 vCPUs (AMD EPYC).", "r²SCAN+rVV10 single point, 7 runs (10 atoms): from 14 s (128 k-points, light settings) to 29 s (384 k-points) on 4 vCPUs (Intel Xeon), summing to 2.5 min.", "r²SCAN+rVV10 single point, 4 runs (spin-polarised, light settings): from 6 s to 18 s (both of those: 20 atoms, 64 k-points) on 16 vCPUs, summing to 58 s.", "r²SCAN+rVV10 relaxation (10 atoms, 144 k-points, 5 steps): 9 s on 16 vCPUs (Intel Xeon).", "r²SCAN+rVV10 single point with band energies (10 atoms, 192 k-points, bands at 101 k-points): 11 s on 16 vCPUs (Intel Xeon).", "r²SCAN+rVV10 single point with density of states (10 atoms, 72 k-points, 576-point k-mesh for the density of states): 9 s on 16 vCPUs (Intel Xeon).", "r²SCAN+rVV10+SOC single point with density of states (10 atoms, 72 k-points, 576-point k-mesh for the density of states): 21 s on 16 vCPUs (Intel Xeon).", "Together these used 39 vCPU-minutes."]}}